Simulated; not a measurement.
{"formula": "Hf4FeRu3", "space_group": "Pmmm", "property": "Mössbauer parameters", "of": {"nucleus": "99Ru"}, "method": {"name": "r²SCAN", "program": "dft", "known_error": "In our tests its isomer shifts missed 11 measured ones by 0.06 mm/s on average, of a range of 1.9."}, "notes": ["The parameters are for atoms at rest. Velocities are for the γ ray of 89.4 keV. The coupling is eQVzz, for the excited level's tabulated quadrupole moment Q of +231 mb (Stone, IAEA, INDC(NDS)-0833, 2021). A site's number counts its element's sites in the structure's order.", "The hyperfine field rests on the calculated magnetic order, leaves out its orbital and dipolar parts, which can be as large, and isn't given as a value. In our tests on two oxides, with parallel spins, it was 0.9 and 2.9 times the measured one.", "The isomer shift is against Ru metal, from the density at the nucleus by a straight line that is fitted to the measured shifts of 11 sites. Four of those are complex ions, which we calculated in salts of our own choice. We haven't compared this nucleus's calculated couplings with measured ones.", "Spin–orbit coupling is left out, which can move the gradients at and beside Hf. In our tests it moved some heavy elements' by next to nothing, and Bi's in Bi₂Se₃ by over half.", "The gradients are those of the magnetic state, whose order, uneven filling of the orbitals or slight distortion can give a site a gradient or an asymmetry that the structure's symmetry forbids.", "The remaining notes are on the crystal's structure and ground state.", "r²SCAN puts the magnetic metals Cr, Fe and Co too low in energy beside many of their compounds, so one that has been made can seem unstable, most of all where that element is among its competing phases.", "r²SCAN can give a metal moments that are too large, or that the real one lacks, and can choose the wrong order."], "caution": "Some of these results are doubtful; see the notes after them.", "values": {"sites": {"Ru1": {"isomer_shift_mm_per_s": -0.11, "quadrupole_coupling_mm_per_s": -0.07, "contact_hyperfine_field_T": null}, "Ru2": {"isomer_shift_mm_per_s": -0.02, "quadrupole_coupling_mm_per_s": 0.02, "contact_hyperfine_field_T": null}}, "mean_isomer_shift_mm_per_s": -0.05}, "structure": {"cell": {"a": 3.22, "b": 4.535, "c": 9.066}, "sites": [["Hf", "1a", 0, 0, 0], ["Hf", "1c", 0, 0, 0.5], ["Hf", "2r", 0, 0.5, 0.2447], ["Fe", "1f", 0.5, 0.5, 0], ["Ru", "1h", 0.5, 0.5, 0.5], ["Ru", "2s", 0.5, 0, 0.2489]], "relaxed_in": "r²SCAN", "starting_structure": "a calculated one from the Alexandria database"}, "ground_state": {"method": "r²SCAN", "program": "dft", "energy_above_hull_meV_per_atom": 22, "magnetic_order": "antiferromagnetic"}, "notes_on_the_results": {"notes": ["At Ru1, a coarser mesh of k-points changes the quadrupole coupling by 0.02 mm/s.", "So its gradient, in 10²¹ V/m², isn't given as a value: Vzz = −0.90 along c and η = 0.20.", "At Ru1 the calculation gives a contact hyperfine field of zero.", "At Ru2, a coarser mesh of k-points changes the quadrupole coupling by 0.01 mm/s.", "So its gradient, in 10²¹ V/m², isn't given as a value: Vzz = +0.24 along a and η = 0.43.", "At Ru2 the calculation gives a contact hyperfine field of zero.", "By Löwdin's projections, Ru1's d orbitals hold 7.43 electrons, and dxy + dx²−y² − (dxz + dyz)/2 − dz² is −0.01, with z along the axis of Vzz; Ru2's d orbitals hold 7.42 electrons, and dxy + dx²−y² − (dxz + dyz)/2 − dz² is 0.00, with z along the axis of Vzz. These counts move charge from anions to cations, so they compare only between sites with like neighbours, and to about 0.03 electron. A positive imbalance makes Vzz more positive, but uneven p orbitals, which aren't counted, often outweigh it."]}, "run_times": {"this_property": ["r²SCAN single point with electric field gradients, 2 runs (16 atoms, spin-polarised): 85 s (320 k-points) and 3.0 min (720 k-points) on 16 vCPUs (AMD EPYC).", "r²SCAN single point (16 atoms, 320 k-points, spin-polarised): 84 s on 16 vCPUs (AMD EPYC).", "Together these used 92 vCPU-minutes."]}}